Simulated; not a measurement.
{"formula": "PdPuS2", "space_group": "P2_1/c", "property": "magnetic ground state among collinear orders", "method": {"name": "r²SCAN", "program": "dft", "known_error": "On compounds of Ce, Yb and the actinides in our tests, it told rightly whether a magnet has a net moment or is an antiferromagnet in 29 of 41, and gave moments to 30 of 43 that have no magnetic order."}, "notes": ["The moments are spins alone, and a site's is that within a sphere whose radius is about 0.4 of its atom's shortest bond.", "A label such as S1 counts that element's sites, in the structure's order.", "The values with spin–orbit coupling rest on a further run, with no atom moved and the spins started along c. All the others leave it out. A small change in an actinide's spin doesn't show that the coupling matters little.", "A partly filled 5f shell has several states in r²SCAN, and a calculation can end in one that is up to 0.1 eV per atom above the lowest, with another gap and another ranking of the magnetic orders. In our tests, r²SCAN's volumes for metals with moments on plutonium ran from 6% too small to 10% too large.", "The moments on plutonium are the spins alone, without the orbital moment, which opposes the spin and is usually as large or larger. The real moments on plutonium, and their order, may be quite different, and in many such metals they vanish. With five 5f electrons plutonium's real moment is about 1 μB at most, and with six it is zero, so a larger spin here doesn't mean a larger real moment.", "DFT can miss strong correlation in the 5f bands of plutonium, so the real states at the Fermi level may be quite different.", "r²SCAN can give a metal moments that are too large, or that the real one lacks, and can choose the wrong order."], "caution": "Some of these results are doubtful; see the notes after them.", "values": {"magnetic_order": "antiferromagnetic", "kind_of_order_is_decided_in_this_method": true, "net_moment_μB_per_formula_unit": 0.0, "site_moments_μB": {"Pd": [0.18, -0.18], "Pu": [4.5, -4.5], "S1": [0.04, -0.04], "S2": [0.11, -0.11]}, "with_spin_orbit": {"sizes_of_spin_moments_μB": {"Pd": 0.13, "Pu": 4.27}}, "without_it_on_the_same_k_points": {"sizes_of_spin_moments_μB": {"Pd": 0.17, "Pu": 4.5}}, "list_of_orders": [{"order": "parallel spins", "energy_meV_per_magnetic_atom": 0}, {"order": "the ground state's order (spins opposed in 1/5 of the Pu–Pu pairs at 4.42 Å and half at 5.34 Å)", "energy_meV_per_magnetic_atom": 0.1}, {"order": "spins opposed in 3/10 of the Pu–Pu pairs at 4.42 Å and 1/4 at 5.34 Å", "energy_meV_per_magnetic_atom": 2.7}, {"order": "spins opposed in all of the Pu–Pu pairs at 4.42 Å and half at 5.34 Å", "energy_meV_per_magnetic_atom": 12.9}, {"order": "spins opposed in 4/5 of the Pu–Pu pairs at 4.42 Å and all at 5.34 Å", "energy_meV_per_magnetic_atom": 28}]}, "structure": {"cell": {"a": 6.756, "b": 6.846, "c": 6.893, "beta": 99.75}, "sites": [["Pd", "4e", 0.2237, 0.0752, 0.2005], ["Pu", "4e", 0.2915, 0.5491, 0.1958], ["S", "4e", 0.0637, 0.6764, 0.8491], ["S", "4e", 0.4208, 0.2362, 0.9892]], "relaxed_in": "r²SCAN", "starting_structure": "a calculated one from the Alexandria database"}, "ground_state": {"method": "r²SCAN", "program": "dft", "energy_above_hull_meV_per_atom": 78}, "notes_on_the_results": {"notes": ["By their coarse meshes of k-points, the list's energies can be several meV off.", "Spins are parallel out to 4.41 Å, and opposed in all of the Pu–Pu pairs at 4.43 Å and in none at 4.69 Å. The spins form (100) layers 2.8 to 3.9 Å apart, two up and two down. The pairs that S bridges at over 140° are Pd–S–Pd at 4.69 Å (145°), all opposed; Pd–S–Pu at 5.28 Å (169°) and 5.48 Å (170°), all opposed; and Pu–S–Pu at 5.36 Å (144 to 148°), half opposed.", "This is the lowest state found from 15 collinear starts. The list's distances and energies, per Pu, are from rougher runs with fewer k-points, on the structure relaxed from parallel spins. With the two compared states relaxed and with the full k-points, this state lies 5.3 meV per Pu below parallel spins. The list leaves out further states, from +13.6 up."]}}